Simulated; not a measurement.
{"formula": "MoCr4Al", "space_group": "F-43m", "property": "magnetic ground state among collinear orders", "method": {"name": "r²SCAN", "program": "dft", "known_error": "On metals of V to Ni other than oxides and halides in our tests, it told rightly whether a magnet has a net moment or is an antiferromagnet in 82 of 96, made strong magnets' net moments 14% too large on average, and gave moments to 13 of 22 that have no magnetic order. Its competing phases and elements may have used any of our builds. Put on one zero, their energies agreed within 0.13 meV per atom in nine of ten, but about one magnetic run in fifty ended in another state."}, "notes": ["r²SCAN puts the magnetic metals Cr, Fe and Co too low in energy beside many of their compounds, so one that has been made can seem unstable, most of all where that element is among its competing phases."], "structure": {"cell": {"a": 6.724}, "sites": [["Mo", "4a", 0, 0, 0], ["Cr", "16e", 0.6248, 0.6248, 0.6248], ["Al", "4c", 0.25, 0.25, 0.25]], "relaxed_in": "r²SCAN", "starting_structure": "a calculated one from the Alexandria database"}, "values": {"magnetic_order": "none", "kind_of_order_is_decided_in_this_method": true, "net_moment_μB_per_formula_unit": 0.0}, "ground_state": {"method": "r²SCAN", "program": "dft", "energy_above_hull_meV_per_atom": 246}, "notes_on_the_results": {"notes": ["No lower state came from starting with parallel or opposed spins."]}}